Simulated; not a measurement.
{"formula": "Na6Au2Ga", "space_group": "R-3m", "property": "relaxed structure and formation energy", "method": {"name": "r²SCAN", "program": "dft", "known_error": "On alloys and other crystals with few anions or none in our tests, it missed measured formation enthalpies by 0.05 eV per atom and volumes by 1.5% on average. Its competing phases and elements may have used any of our builds. Put on one zero, their energies agreed within 0.13 meV per atom in nine of ten, but about one magnetic run in fifty ended in another state."}, "notes": ["A learned potential took the relaxation's first steps, and DFT finished it. No distortion of lower symmetry was looked for, except any that an order of spins or orbitals brings, so the crystal may be unstable against one.", "The values with spin–orbit coupling rest on a further run, with no atom moved. All the others leave it out.", "The hull is built from a list of measured and predicted phases of these elements, in the same method. Most of those were relaxed by a learned potential and then loosely by DFT, which in a few left the potential's cell as it was.", "In our tests the cohesive energies of 22 transition metals missed by 0.4 eV per atom on average, and a compound carries its elements' errors in proportion.", "The states at the Fermi level are averaged over about 0.1 eV.", "A label such as Na1 counts that element's sites, in the structure's order.", "The formation energy is relative to bcc Na, fcc Au and α-Ga.", "Our list of phases has no other structure of this formula, so none was compared."], "structure": {"cell": {"a": 5.194, "c": 29.008}, "sites": [["Na", "6c", 0, 0, 0.19], ["Na", "6c", 0, 0, 0.2999], ["Na", "6c", 0, 0, 0.4208], ["Au", "6c", 0, 0, 0.0858], ["Ga", "3a", 0, 0, 0]], "relaxed_in": "r²SCAN", "before_relaxation": {"source": "a calculated one from the Alexandria database", "space_group": "R-3m", "cell": {"a": 5.251, "c": 29.254}, "sites": [["Na", "6c", 0, 0, 0.1908], ["Na", "6c", 0, 0, 0.3003], ["Na", "6c", 0, 0, 0.421], ["Au", "6c", 0, 0, 0.0869], ["Ga", "3a", 0, 0, 0]]}}, "values": {"formation_energy_eV_per_atom": -0.208, "energy_above_hull_meV_per_atom": 22, "cohesive_energy_eV_per_atom": 2.0, "band_gap_eV": 0.0, "states_at_fermi_level_per_eV_per_atom": 0.43, "unenhanced_sommerfeld_coefficient_mJ_per_K2_per_mol_of_atoms": 1.02, "density_g_per_cm3": 4.42, "volume_Å3_per_atom": 25.1, "magnetic_order": "none", "formation_energy_with_spin_orbit_eV_per_atom": -0.207, "band_gap_with_spin_orbit_eV": 0.0, "states_at_fermi_level_with_spin_orbit_per_eV_per_atom": 0.4, "dimensions_of_bonding": 3, "is_polar": false, "nearest_neighbours_Å": {"Au–Ga": 2.49, "Na–Au": 3.0, "Na–Ga": 3.15}, "neighbours": {"Na1": "4 Au (1 at 3.02 and 3 at 3.43 Å) and 7 Na (1 at 3.19, 3 at 3.29 and 3 at 3.41 Å)", "Na2": "3 Ga at 3.15 Å, 8 Na at 3.19 to 3.57 Å and 3 Au at 3.36 Å", "Na3": "3 Au at 3.00 Å and 7 Na (3 at 3.38, 3 at 3.41 and 1 at 3.51 Å)", "Au": "1 Ga at 2.49 Å and 10 Na at 3.00 to 3.43 Å", "Ga": "2 Au at 2.49 Å (180° apart) and 6 Na at 3.15 Å"}, "lowest_mixture_of_other_formulas": [{"formula": "Na2Au", "space_group": "I4/mcm", "share_of_atoms": 0.667, "formation_energy_eV_per_atom": -0.284, "structure_is_from": "the Materials Project"}, {"formula": "NaGa", "space_group": "P6_3/mmc", "share_of_atoms": 0.222, "formation_energy_eV_per_atom": -0.182, "structure_is_by_analogy": true}, {"formula": "Na", "share_of_atoms": 0.111}], "energy_above_that_mixture_meV_per_atom": 22}, "notes_on_the_results": {"notes": ["The relaxed crystal is itself among the listed phases, one from Alexandria.", "No moments survive from a start with parallel spins."]}, "run_times": {"relaxation_and_ground_state": ["The learned potential PET-MAD, first guess at the structure, which DFT may not use (9 atoms): 11 s on 4 vCPUs (AMD EPYC).", "r²SCAN single point, 4 runs (9 atoms): from 9 s (196 k-points, light settings) to 22 s (400 k-points) on 4 vCPUs (Intel Xeon), summing to 63 s.", "r²SCAN relaxation (9 atoms, 196 k-points, 5 steps): 4 s on 16 vCPUs (AMD EPYC).", "r²SCAN single point with band energies (9 atoms, 242 k-points, bands at 150 k-points): 9 s on 16 vCPUs (Intel Xeon).", "r²SCAN single point with density of states (9 atoms, 100 k-points, 800-point k-mesh for the density of states): 19 s on 4 vCPUs (Intel Xeon).", "r²SCAN+SOC single point with density of states (9 atoms, 100 k-points, 800-point k-mesh for the density of states): 15 s on 16 vCPUs (Intel Xeon).", "Together these used 14 vCPU-minutes."]}}